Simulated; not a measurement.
{"formula": "LaAlGeO5", "space_group": "C2/c", "property": "elastic stiffness", "method": {"name": "r²SCAN, from the stresses under strains of about 1% with the atoms relaxed, at 0 K", "program": "dft", "known_error": "In our tests of r²SCAN on semiconductors and insulators without moments, the bulk modulus was typically 6% from the measured one (167 crystals), and the shear modulus 4%, mostly too high (57)."}, "notes": ["The constants are the independent ones, in Voigt's notation, with x along a and y in the plane of a and b.", "The remaining notes are on the crystal's structure and ground state.", "The gap in r²SCAN is typically 20 to 30% too narrow, by our tests."], "values": {"bulk_modulus_GPa": null, "shear_modulus_GPa": null, "young_modulus_GPa": null, "poisson_ratio": null, "elastically_stable": false, "elastic_constants_GPa": {"C11": 224, "C12": 90.3, "C13": 78.5, "C22": 313, "C23": 108, "C33": 283, "C44": -7.7, "C55": 66.7, "C66": 53.0, "C15": 29.5, "C25": 0.4, "C35": 1.9, "C46": 26.1}, "density_g_per_cm3": 5.52}, "structure": {"cell": {"a": 6.677, "b": 8.913, "c": 6.894, "beta": 110.81}, "sites": [["La", "4e", 0, 0.3269, 0.25], ["Al", "4a", 0, 0, 0], ["Ge", "4e", 0, 0.6869, 0.25], ["O", "4e", 0, 0.0649, 0.25], ["O", "8f", 0.1052, 0.1992, 0.602], ["O", "8f", 0.1866, 0.4305, 0.9308]], "relaxed_in": "r²SCAN", "starting_structure": "a calculated one from the Alexandria database"}, "ground_state": {"method": "r²SCAN", "program": "dft", "energy_above_hull_meV_per_atom": 28, "magnetic_order": "none"}, "notes_on_the_results": {"notes": ["The crystal is mechanically unstable, and has no moduli: a strain in the proportions ε₄ = 1, ε₆ = −0.4 lowers its energy."]}, "run_times": {"this_property": ["r²SCAN relaxation in a fixed cell for the elastic constants, 9 runs (16 atoms, 96 k-points): from 7 s (2 steps) to 24 s (5 steps) on 16 vCPUs (AMD EPYC), summing to 2.3 min."]}}